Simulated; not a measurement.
{"series": "C on Ga's site in GaP, at each charge, as a scatterer of heat", "what_changes": "the charge", "about": "These values are gathered from the members' own records, and the series may have further members that aren't given here. A pair of members is compared in the methods that have both. The methods disagree on it if two put it in opposite orders, each by more than any stated margin, and it's otherwise too close to tell if one is within that margin. Signs are counted likewise. A percentage is null where the mean size is within the margin. Agreement between methods doesn't show that they're right.", "quantities": [{"quantity": "the thermal resistivity that 1e20 defects per cm³ add at 300 K, in m K/kW", "methods_and_checks": ["Each value is from VASP's force constants in that method, our T-matrix for one defect, and phono3py's Boltzmann equation, with our own sum over the three lowest branches. HSE06 and PBEsol take part of their force constants from r²SCAN, so the three aren't independent. Scattering by free carriers is left out, and for dopants that give them the measured added resistivity is typically four times r²SCAN's. For other impurities r²SCAN's is typically off by a factor of 1.6, either way. Both missed our pass mark of 1.5. Defects nearly always lower the conductivity, so the tally of signs says little here."], "members": [{"member": "a charge of +1", "r²SCAN": 7.49, "HSE06": 7.6, "PBEsol": 8.29}, {"member": "a charge of −1", "note": "In r²SCAN the guest has moved 0.8 Å off the site of the Ga that it replaces, so it isn't a plain substitution.", "r²SCAN": 14.7, "HSE06": 14.5, "PBEsol": 16.5}], "agreement": {"all methods": {"on_each_member's_sign": {"agree": 2, "disagree": 0}, "on_each_pair's_order": {"agree": 1, "disagree": 0}}, "HSE06 against r²SCAN": {"on_each_member's_sign": {"agree": 2, "disagree": 0}, "on_each_pair's_order": {"agree": 1, "disagree": 0}, "mean_difference": -0.045, "mean_absolute_difference_as_percent_of_the_mean_size": 1.4, "mean_absolute_difference_in_changes_between_members_as_percent_of_their_mean_size": 4.3}, "PBEsol against r²SCAN": {"on_each_member's_sign": {"agree": 2, "disagree": 0}, "on_each_pair's_order": {"agree": 1, "disagree": 0}, "mean_difference": 1.3, "mean_absolute_difference_as_percent_of_the_mean_size": 11.7, "mean_absolute_difference_in_changes_between_members_as_percent_of_their_mean_size": 13.9}}}, {"quantity": "the fall in the conductivity, as a mean over directions, at 300 K with 1e20 defects per cm³, in per cent", "methods_and_checks": ["Each value is from VASP's force constants in that method, our T-matrix for one defect, and phono3py's Boltzmann equation, with our own sum over the three lowest branches. HSE06 and PBEsol take part of their force constants from r²SCAN, so the three aren't independent. Scattering by free carriers is left out, and for dopants that give them the measured added resistivity is typically four times r²SCAN's. For other impurities r²SCAN's is typically off by a factor of 1.6, either way. Both missed our pass mark of 1.5. Defects nearly always lower the conductivity, so the tally of signs says little here."], "members": [{"member": "a charge of +1", "r²SCAN": 43.5, "HSE06": 46.2, "PBEsol": 44.9}, {"member": "a charge of −1", "note": "In r²SCAN the guest has moved 0.8 Å off the site of the Ga that it replaces, so it isn't a plain substitution.", "r²SCAN": 60.1, "HSE06": 62.1, "PBEsol": 61.9}], "agreement": {"margin": 1.0, "all methods": {"on_each_member's_sign": {"agree": 2, "disagree": 0}, "on_each_pair's_order": {"agree": 1, "disagree": 0}}, "HSE06 against r²SCAN": {"on_each_member's_sign": {"agree": 2, "disagree": 0}, "on_each_pair's_order": {"agree": 1, "disagree": 0}, "mean_difference": 2.35, "mean_absolute_difference_as_percent_of_the_mean_size": 4.5, "mean_absolute_difference_in_changes_between_members_as_percent_of_their_mean_size": 4.2}, "PBEsol against r²SCAN": {"on_each_member's_sign": {"agree": 2, "disagree": 0}, "on_each_pair's_order": {"agree": 1, "disagree": 0}, "mean_difference": 1.6, "mean_absolute_difference_as_percent_of_the_mean_size": 3.1, "mean_absolute_difference_in_changes_between_members_as_percent_of_their_mean_size": 2.4}}}, {"quantity": "the guest's mean stiffness against being moved alone, as a change in per cent from that of the atom that it replaces", "methods_and_checks": ["Each value is from VASP's force constants in that method, our T-matrix for one defect, and phono3py's Boltzmann equation, with our own sum over the three lowest branches. HSE06 and PBEsol take part of their force constants from r²SCAN, so the three aren't independent. Scattering by free carriers is left out, and for dopants that give them the measured added resistivity is typically four times r²SCAN's. For other impurities r²SCAN's is typically off by a factor of 1.6, either way. Both missed our pass mark of 1.5."], "members": [{"member": "a charge of +1", "r²SCAN": 10.0, "HSE06": 22.0, "PBEsol": 14.0}, {"member": "a charge of −1", "note": "In r²SCAN the guest has moved 0.8 Å off the site of the Ga that it replaces, so it isn't a plain substitution.", "r²SCAN": 44.0, "HSE06": 49.0, "PBEsol": 47.0}], "agreement": {"margin": 2.0, "all methods": {"on_each_member's_sign": {"agree": 2, "disagree": 0}, "on_each_pair's_order": {"agree": 1, "disagree": 0}}, "HSE06 against r²SCAN": {"on_each_member's_sign": {"agree": 2, "disagree": 0}, "on_each_pair's_order": {"agree": 1, "disagree": 0}, "mean_difference": 8.5, "mean_absolute_difference_as_percent_of_the_mean_size": 31.5, "mean_absolute_difference_in_changes_between_members_as_percent_of_their_mean_size": 20.6}, "PBEsol against r²SCAN": {"on_each_member's_sign": {"agree": 2, "disagree": 0}, "on_each_pair's_order": {"agree": 1, "disagree": 0}, "mean_difference": 3.5, "mean_absolute_difference_as_percent_of_the_mean_size": 13.0, "mean_absolute_difference_in_changes_between_members_as_percent_of_their_mean_size": 2.9}}}]}